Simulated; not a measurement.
{"formula": "Ca3La2Si4", "space_group": "P2_1/c", "property": "surface energy and band edges", "of": {"face": "(1 1 -1)", "terminations": ["2 Ca, with La at 0.38 Å beneath it as cut", "La, with CaLaSi2 at 1.06 Å beneath it as cut"]}, "method": {"name": "r²SCAN on a slab, with HSE06 for the band edges that are marked so", "program": "dft", "known_error": "We haven't tested such a face's values against measurement."}, "notes": ["The surface stress is rough: in our test on one face of a metal, it went from 0.8 to 1.9 N/m with the mesh and the thickness.", "The slab's two sides differ, so its energy and stress are their means, and any pair of numbers is in the order of the terminations.", "The slab is bare and stoichiometric. A learned potential (PET-OMat) chose its cut and starting positions, from which r²SCAN relaxed it, with its middle held. A reconstruction may have been missed."], "caution": "Some of these results are doubtful; see the notes after them.", "structure": {"cell": {"a": 8.017, "b": 8.001, "c": 7.623, "beta": 105.13}, "sites": [["Ca", "2a", 0, 0, 0], ["Ca", "4e", 0.257, 0.1812, 0.7481], ["La", "4e", 0.2985, 0.6876, 0.9084], ["Si", "4e", 0.0098, 0.6088, 0.114], ["Si", "4e", 0.4238, 0.0248, 0.1175]], "relaxed_in": "r²SCAN", "starting_structure": "a calculated one from the Alexandria database", "slab": {"atoms": 90, "thickness_A": 24.5, "surface_cell": {"a": 9.51, "b": 11.05, "gamma": 66.4}}}, "values": {"mean_surface_energy_J_per_m2": 1.0, "ionisation_energy_eV": null, "electron_affinity_eV": null, "mean_tensile_surface_stress_averaged_over_directions_N_per_m": 0.7, "outer_atoms_move_out_from_slab_middle_A": [{"Ca": -0.04}, {"La": -0.32}]}, "ground_state": {"method": "r²SCAN", "program": "dft", "energy_above_hull_meV_per_atom": 6, "magnetic_order": "none"}, "notes_on_the_results": {"notes": ["Once relaxed, the slab seems to have an electric field inside, which tilts its levels from one face to the other. So its levels are unreliable, and aren't given as values.", "The slab has no gap, because its faces have states of their own or charge passes between them. Moments or a larger reconstruction could open a gap and lower the energy.", "The cut breaks 10.4 Ca–Si (3.00 to 3.29 Å) and 6.2 La–Si (3.16 to 3.40 Å) bonds per nm², besides 4.2 Ca–Ca (3.48 to 3.51 Å), 4.2 Ca–La (3.65 to 3.71 Å), 2.1 La–La (3.94 Å) and 2.1 La–Si (3.94 Å) contacts, for the two new faces together.", "Another cut of this face gives 0.95 J/m², as the mean of its two sides.", "Another cut of this face gives 0.98 J/m².", "The remaining notes are on the crystal's structure and ground state.", "The crystal lies 6 meV per atom above another structure of this formula, one built by analogy with a form of Pr₂Sc₃Si₄, in space group Pnma.", "In r²SCAN, a gap as narrow as this crystal's is often half the real one, or less."]}, "run_times": {"this_property": ["The learned potential PET-OMat, first guess at the structure, which DFT may not use (18 atoms): 7 s on 4 vCPUs (AMD EPYC).", "The learned potential PET-OMat, screening and relaxations of candidate slabs, 3 runs (at most 128 atoms): from 51 s (1 face) to 6.3 min (15 faces) on 16 vCPUs (AMD EPYC), summing to 8.2 min.", "r²SCAN single point, 21 runs: from 8 s (18 atoms, 80 k-points) to 14 min (180 atoms, 20 k-points, cell with vacuum) on 16 vCPUs (Intel Xeon), summing to 63 min.", "r²SCAN single point, 2 runs: 42 s (18 atoms, 63 k-points) and 45 s (36 atoms, 6 k-points, cell with vacuum) on 4 vCPUs (Intel Xeon).", "r²SCAN relaxation in a fixed cell, 12 runs (cell with vacuum): from 20 s (36 atoms, 9 k-points, 5 steps) to 9.7 min (90 atoms, 16 k-points, 5 steps) on 16 vCPUs (Intel Xeon), summing to 34 min.", "r²SCAN relaxation in a fixed cell (180 atoms, 12 k-points, cell with vacuum, 5 steps): 8.0 min on 32 vCPUs (Intel Xeon).", "HSE06 single point with band energies, 3 runs (18 atoms, 36 k-points): from 35 s (bands at 7 k-points) to 63 s (bands at 17 k-points) on 32 vCPUs (Intel Xeon), summing to 2.4 min.", "r²SCAN single point with band energies, 2 runs (18 atoms, bands at 1 k-point): 23 s (36 k-points) and 23 s (40 k-points) on 4 vCPUs (Intel Xeon).", "r²SCAN single point with band energies, 3 runs (cell with vacuum): from 2.1 min (54 atoms, 16 k-points, bands at 20 k-points) to 23 min (180 atoms, 20 k-points, bands at 14 k-points) on 16 vCPUs (Intel Xeon), summing to 32 min.", "HSE06 single point, 5 runs (cell with vacuum): from 1.8 min (36 atoms, 6 k-points) to 17 min (108 atoms, 4 k-points) on 16 vCPUs (Intel Xeon), summing to 32 min.", "Together these used 51 vCPU-hours.", "These runs were for 5 cuts of its faces together."]}}